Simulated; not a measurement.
{"material": "amorphous Ta₆₃Si₂₄Ti₁₃ oxide", "nominal_atomic_percent": {"O": 69.83, "Si": 7.24, "Ta": 19.0, "Ti": 3.92}, "how_its_cells_were_made": "The learned potential PET-MAD-S 1.6 cooled 6 melts of about 98 atoms (starting temperature 3700 to 4400 K) at 81 to 98 K/ps, with its pressure corrected to DFT's, to 45% of their starting temperature, and then to 300 K in a few ps. VASP, in r²SCAN+rVV10 without spin, then relaxed each glass's atoms and volume at 0 K. Springs kept the hot anions from pairing. So fast a quench leaves more disorder than a real glass has, and the composition may really crystallise or unmix.", "cell": "Number 2 of 6. One cell's values scatter about the glass's.", "atoms_in_the_cell": {"O": 72, "Si": 7, "Ta": 20, "Ti": 4}, "structure": {"method": "A learned potential's quench, last relaxed in r²SCAN+rVV10 by our DFT code.", "cubic_cell_side_angstrom": 11.064, "positions_angstrom": {"O": [[7.68, 4.5, 3.03], [3.87, 2.22, 7.9], [1.02, 4.33, 6.19], [3.1, 7.58, 10.19], [4.49, 10.18, 8.23], [3.49, 5.37, 7.16], [9.09, 8.29, 9.32], [4.62, 5.98, 4.38], [9.59, 10.7, 7.99], [2.07, 7.04, 5.67], [4.87, 0.79, 1.25], [10.57, 6.3, 5.07], [6.73, 7.25, 0.07], [8.15, 3.82, 6.4], [6.41, 8.6, 9.1], [9.99, 10.74, 2.98], [10.39, 5.86, 8.07], [0.0, 3.76, 10.65], [2.87, 10.56, 10.34], [7.58, 1.25, 7.8], [10.72, 6.86, 10.98], [9.37, 2.86, 1.7], [4.91, 5.41, 9.59], [4.76, 9.16, 2.08], [3.6, 3.28, 5.51], [10.04, 2.11, 6.04], [1.67, 3.8, 3.64], [5.94, 10.52, 6.31], [8.04, 6.36, 5.16], [7.35, 5.68, 8.51], [5.85, 6.97, 6.63], [1.88, 2.06, 9.99], [9.58, 1.94, 9.44], [6.36, 6.87, 2.67], [8.45, 4.83, 10.64], [3.92, 7.76, 7.9], [7.51, 0.63, 1.85], [10.08, 3.72, 3.99], [5.59, 1.07, 9.53], [6.27, 9.85, 0.27], [5.74, 4.5, 6.22], [7.21, 9.44, 3.35], [1.52, 6.85, 8.3], [10.65, 8.12, 7.09], [7.45, 2.35, 10.93], [8.32, 0.03, 5.38], [9.39, 8.61, 4.72], [4.89, 11.02, 3.8], [1.98, 9.95, 7.42], [8.38, 8.79, 1.02], [5.51, 3.41, 3.79], [0.84, 8.95, 9.54], [4.4, 8.78, 5.45], [6.09, 4.71, 0.92], [8.13, 2.04, 3.98], [9.47, 6.82, 2.78], [0.83, 1.23, 3.97], [3.68, 0.36, 6.03], [0.63, 0.41, 1.05], [1.99, 10.05, 4.35], [2.74, 10.91, 2.07], [8.04, 10.93, 10.07], [3.94, 5.01, 2.17], [1.98, 4.26, 8.66], [5.96, 1.99, 6.04], [1.02, 5.85, 2.03], [2.39, 2.57, 1.36], [1.53, 1.91, 6.41], [0.62, 8.78, 2.21], [7.71, 8.8, 6.9], [2.39, 4.78, 10.91], [10.9, 10.59, 5.81]], "Si": [[5.19, 3.25, 5.35], [4.33, 10.71, 2.29], [4.65, 10.38, 5.26], [8.76, 0.68, 8.85], [1.52, 3.63, 10.1], [8.77, 3.34, 3.13], [9.3, 7.03, 4.38]], "Ta": [[9.46, 9.45, 6.48], [9.22, 3.18, 10.9], [2.27, 4.37, 1.91], [6.48, 0.73, 0.16], [5.16, 0.89, 7.7], [8.26, 11.02, 3.43], [8.25, 1.94, 6.05], [6.58, 8.52, 1.83], [10.77, 7.45, 9.2], [3.93, 6.81, 5.85], [5.83, 8.76, 7.41], [3.19, 6.03, 9.08], [0.56, 6.18, 6.59], [2.7, 9.19, 9.1], [5.8, 5.05, 2.79], [0.88, 10.56, 2.77], [0.51, 2.89, 4.82], [7.25, 5.49, 6.67], [6.65, 5.58, 10.39], [1.62, 11.02, 5.95]], "Ti": [[2.2, 0.94, 0.36], [10.93, 7.15, 1.71], [7.8, 9.0, 10.36], [2.66, 3.35, 7.05]]}}, "density": {"method": "The volume that VASP's r²SCAN+rVV10 gave after the learned potential's quench.", "known_error": "It was 4% from the measured density (root mean square) in 45 oxide glasses and dense films.", "g_per_cm3": 6.33}, "thermal_conductivity": {"method": "Calculated by the harmonic theory of Allen and Feldman, in r²SCAN+rVV10 without spin, by our plane-wave PAW DFT code. That relaxed the cell's atoms again at its volume, to 0.003 eV/Å, and found its force constants by perturbation theory, at 500 eV and Γ. They were interpolated to 4×4×4 wavevectors, with the long-ranged forces of the Born charges. A mode's diffusivity sums its couplings to the others by the heat flux, and we gave that sum's delta function a Gaussian's standard deviation of 1.2 meV, which is four spacings of the lower half of the modes. The modes have Bose–Einstein statistics, and the structure is frozen at every temperature. Anharmonicity, the long free paths of sound waves, any electrons' heat and a film's interfaces are left out.", "known_error": "It usually reads low, and it failed its check on films. For about 55 bulk oxide glasses at room temperature, it gave a median 0.8 of the measured value, and 0.65 to 1.1 for eight in ten. About a quarter of those were measured as diffusivities, which we multiplied by our own heat capacities. For 19 oxide and nitride films the median was 0.8 too, but that range was 0.5 to 1.6, and it predicted the changes between one laboratory's films no better than assuming none. In–Zn and In–Ga–Zn oxides read 0.45 to 0.75, and no oxide of Hf or Zr could be checked. Other temperatures are nearly unchecked, and the cold values can be much lower still, as Si₃N₄'s was at 100 K.", "at_300_k_w_per_m_k": 0.732, "along_x_y_and_z_at_300_k_w_per_m_k": [0.714, 0.697, 0.786], "by_temperature_w_per_m_k": {"100 K": 0.368, "150 K": 0.501, "200 K": 0.6, "250 K": 0.675, "300 K": 0.732, "400 K": 0.812, "500 K": 0.861, "600 K": 0.892}}, "dielectric_response": {"method": "Perturbation theory in r²SCAN+rVV10 by our DFT code, on a shifted 2×2×2 mesh, with the ions' part from the harmonic modes at Γ. One soft mode can dominate that part in a cell.", "known_error": "These weren't themselves checked against measurements. In 356 oxide cells both constants were a median 2% above those of a method in VASP, whose static constant erred by about 25% against measured oxides. That one was 1.6 to 1.8 times too high for five of nine films with much La or Zr, and only 0.4 to 0.6 of the four highest measured constants, those of Nb₂O₅, SrTa₂O₆, LaLuO₃ and a bismuth borate.", "electronic_dielectric_constant": 4.15, "static_dielectric_constant": 25.6, "mean_born_charges_e": {"O": -2.42, "Si": 3.87, "Ta": 6.33, "Ti": 5.19}}, "run_times": ["r²SCAN+rVV10 relaxation, perturbation theory with a field and Allen–Feldman sums in our DFT code (103 atoms): 546 s on 16 vCPUs (AMD EPYC)."]}